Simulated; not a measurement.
{"formula": "Mn2NiPd9", "space_group": "P4/mmm", "property": "relaxed structure and formation energy", "method": {"name": "r²SCAN", "program": "dft", "known_error": "On magnetic metals in our tests, it missed measured formation enthalpies by 0.08 eV per atom and volumes by 2% on average. Its competing phases and elements may have used any of our builds. Put on one zero, their energies agreed within 0.13 meV per atom in nine of ten, but about one magnetic run in fifty ended in another state."}, "notes": ["A learned potential took the relaxation's first steps, and DFT finished it. No distortion of lower symmetry was looked for, except any that an order of spins or orbitals brings, so the crystal may be unstable against one.", "The hull is built from a list of measured and predicted phases of these elements, in the same method. Most of those were relaxed by a learned potential and then loosely by DFT, which in a few left the potential's cell as it was.", "In our tests the cohesive energies of 22 transition metals missed by 0.4 eV per atom on average, and a compound carries its elements' errors in proportion.", "The states at the Fermi level are averaged over about 0.1 eV.", "A label such as Pd1 counts that element's sites, in the structure's order.", "The formation energy is relative to antiferromagnetic δ-Mn (lower in r²SCAN than its usual form), ferromagnetic fcc Ni and fcc Pd (ferromagnetic in r²SCAN, unlike the real metal; the moments lower that metal by about 10 meV per Pd atom).", "Our list of phases has no other structure of this formula, so none was compared.", "r²SCAN can give a metal moments that are too large, or that the real one lacks, and can choose the wrong order."], "caution": "Some of these results are doubtful; see the notes after them.", "values": {"formation_energy_eV_per_atom": -0.234, "energy_above_hull_meV_per_atom": 22, "cohesive_energy_eV_per_atom": 4.24, "band_gap_eV": 0.0, "states_at_fermi_level_per_eV_per_atom": 0.84, "unenhanced_sommerfeld_coefficient_mJ_per_K2_per_mol_of_atoms": 1.97, "density_g_per_cm3": 10.67, "volume_Å3_per_atom": 14.61, "magnetic_order": "ferromagnetic", "kind_of_order_is_decided_in_this_method": true, "net_moment_μB_per_formula_unit": 12.11, "dimensions_of_bonding": 3, "is_polar": false, "nearest_neighbours_Å": {"Ni–Pd": 2.71, "Pd–Pd": 2.71, "Mn–Pd": 2.74}, "neighbours": {"Mn": "12 Pd (4 at 2.74, 4 at 2.76 and 4 at 2.77 Å) [cuboctahedron]", "Ni": "12 Pd (8 at 2.71 and 4 at 2.74 Å) [cuboctahedron]", "Pd1": "8 Pd at 2.71 Å and 4 Ni at 2.74 Å [cuboctahedron]", "Pd2": "8 Pd (4 at 2.74 and 4 at 2.76 Å) and 4 Mn at 2.76 Å [cuboctahedron]", "Pd3": "4 Mn at 2.74 Å and 8 Pd at 2.76 Å [cuboctahedron]", "Pd4": "2 Ni at 2.71 Å, 8 Pd (2 at 2.71, 4 at 2.74 and 2 at 2.76 Å) and 2 Mn at 2.77 Å [cuboctahedron]"}, "shortest_distances_of_other_pairs_Å": {"Mn–Ni": 3.87, "Mn–Mn": 3.88, "Ni–Ni": 3.88}, "lowest_mixture_of_other_formulas": [{"formula": "MnPd5", "space_group": "Cmmm", "share_of_atoms": 0.625, "formation_energy_eV_per_atom": -0.261, "structure_is_by_analogy": true}, {"formula": "Mn3Pd11", "space_group": "Cmmm", "share_of_atoms": 0.292, "formation_energy_eV_per_atom": -0.321, "structure_is_from": "our own calculations"}, {"formula": "Ni", "share_of_atoms": 0.083}], "energy_above_that_mixture_meV_per_atom": 22}, "structure": {"cell": {"a": 3.878, "c": 11.652}, "sites": [["Mn", "2g", 0, 0, 0.3319], ["Ni", "1a", 0, 0, 0], ["Pd", "1c", 0.5, 0.5, 0], ["Pd", "2e", 0, 0.5, 0.5], ["Pd", "2h", 0.5, 0.5, 0.331], ["Pd", "4i", 0, 0.5, 0.1622]], "relaxed_in": "r²SCAN", "before_relaxation": {"source": "a calculated one from the Alexandria database", "space_group": "P4/mmm", "cell": {"a": 3.905, "c": 11.749}, "sites": [["Mn", "2g", 0, 0, 0.332], ["Ni", "1a", 0, 0, 0], ["Pd", "1c", 0.5, 0.5, 0], ["Pd", "2e", 0, 0.5, 0.5], ["Pd", "2h", 0.5, 0.5, 0.3315], ["Pd", "4i", 0, 0.5, 0.1633]]}}, "notes_on_the_results": {"notes": ["The relaxed crystal is itself among the listed phases, one from Alexandria.", "In its magnetic order, a distortion shifts atoms by up to 0.02 Å, which is averaged out in the structure that is given.", "The search for the ground state has two passes, and its times and messages cover both. That descent is used where it ends clearly lower. The competing phases had no such descent, so a magnetic one may have a lower state too, which would raise the crystal against it.", "The filling of the orbitals can lower the symmetry, and so split sites and k-points that would be equivalent. The space group, polarity and names of k-points here are those of the structure with any slight distortion averaged out. To within 0.01 Å, the relaxed atoms themselves have the space group P2/m."]}, "run_times": {"relaxation_and_ground_state": ["The learned potential PET-OMat, first guess at the structure, which DFT may not use (12 atoms): 10 s on 4 vCPUs (AMD EPYC).", "r²SCAN single point, 4 runs (12 atoms, spin-polarised): from 36 s (50 k-points) to 88 s (256 k-points, light settings) on 4 vCPUs (AMD EPYC), summing to 4.5 min.", "r²SCAN single point, 11 runs (spin-polarised): from 26 s (24 atoms, 128 k-points, light settings) to 65 s (24 atoms, 324 k-points) on 16 vCPUs (AMD EPYC), summing to 6.9 min.", "r²SCAN relaxation, 2 runs (12 atoms, spin-polarised): 81 s (256 k-points, 5 steps) and 93 s (648 k-points, 4 steps) on 16 vCPUs (AMD EPYC).", "r²SCAN relaxation (12 atoms, 256 k-points, spin-polarised, 5 steps): 7.9 min on 4 vCPUs (Intel Xeon).", "r²SCAN single point, 3 runs (spin-polarised, light settings): from 33 s (24 atoms, 128 k-points) to 1.8 min (48 atoms, 64 k-points) on 16 vCPUs (AMD EPYC), summing to 2.9 min.", "r²SCAN search for the lowest filling of the orbitals (12 atoms, 50 k-points, spin-polarised): 2.1 min on 4 vCPUs (Intel Xeon).", "r²SCAN relaxation, 2 runs (12 atoms, spin-polarised): 3.1 min (256 k-points, 4 steps) and 4.7 min (240 k-points, 5 steps) on 4 vCPUs (Intel Xeon).", "r²SCAN relaxation, 5 runs (spin-polarised): from 1.9 min (12 atoms, 572 k-points, 4 steps) to 5.0 min (24 atoms, 286 k-points, 4 steps) on 16 vCPUs (Intel Xeon), summing to 16 min.", "r²SCAN single point, 21 runs (spin-polarised, light settings): from 51 s (12 atoms, 240 k-points) to 8.2 min (48 atoms, 60 k-points) on 4 vCPUs (Intel Xeon), summing to 61 min.", "r²SCAN single point with band energies (12 atoms, 572 k-points, bands at 347 k-points, spin-polarised): 7.3 min on 4 vCPUs (Intel Xeon).", "Together these used 14 vCPU-hours."]}}